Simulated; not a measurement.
{"material": "amorphous Al₀.₅Ho₀.₅O₁.₂₉N₀.₁₄ on 4H-SiC", "family": "amorphous insulators on GaN and silicon carbide", "design": {"channel": "4H-SiC", "host": "Ho", "guest": "Al", "share": 0.5, "nitrogen": 0.1}, "what": "one cell of amorphous Al₀.₅Ho₀.₅O₁.₂₉N₀.₁₄", "formula": "Al22Ho22N6O57", "method": "Quenched from the melt with the learned potential PET-MAD, which also gave the vibrations, and relaxed with its cell in r²SCAN (our DFT code). The gap with vibrations is from one snapshot, so its difference from the gap at rest is noisy. A gap is at Γ. It passes over one filled level for every 20 anions, and up to as many empty ones that are spread over fewer than ten atoms. The optical permittivity is from r²SCAN in VASP.", "check_against_measurements": {"summary": "Barriers for holes were compared with 18 photoemission values from three groups, mostly of simple oxides on GaN. A change of insulator within one group's values was 0.63 eV off, against 1.03 eV for predicting no change, but among the metal oxides alone it was hardly better than predicting no change. Barriers for electrons failed the same check (1.6 eV off, no better than no change), and oxynitrides, the interface's own dipole and the other properties are unchecked.", "properties": {"barrier for holes": {"bar": "missed, with an error in a change of 0.63 eV, where 0.5 was allowed and predicting no change gives 1.03", "least_change_taken_as_resolved": "0.65 eV"}}, "failed": {"barrier for electrons": "an error in a change of 1.63 eV, against a bar of 0.50 and 1.60 for predicting no change"}}, "known_limit": "Against 12 measured cases on GaN and SiC, ten of this method's conduction edges were within about 0.8 eV, as often high as low. MgO's was about 3 eV too low, and that of an oxide of Al and Ti 1.5 eV too high. So a change in the barrier for electrons between insulators was no better than predicting none. Where our DFT code holds a lanthanide's 4f shell in the core, it uses pslibrary's PAW files with an added f projector. That projector was set by agreement with VASP, so a repeat in VASP isn't wholly independent.", "caveats": ["The learned potential treated Ho as Y. DFT has Ho with its 4f shell in the core, so the edges leave out any 4f levels.", "By our own rule, a cell is partly crystallised if its cations' strongest Bragg peak is over half a perfect crystal's. Glassy ones have 0.15 to 0.4 of it, and some lie between.", "The hybrid's gaps of these glasses can miss those of real films by about 2 eV either way. Silica's is 9.9 eV against a measured 8.9 (Afanas'ev and Stesmans, 2000), and MgO's barriers on GaN are 2.3 eV for holes and 0.1 for electrons, against a measured 1.2 and 2.8 (Supardan and colleagues, 2019)."], "quench_ps": 13.8, "partly_crystallised": false, "density_g_cm3": 6.246, "optical_permittivity_zz": 3.489, "gap_ev": {"r2scan": 3.286, "hse06": 4.192, "dielectric_dependent_pbe0": 5.229, "dielectric_dependent_pbe0_with_vibrations": 5.168}, "cations": {"Al": {"anions_around": 4.409, "median_bond_angstrom": 1.813}, "Ho": {"anions_around": 6.5, "median_bond_angstrom": 2.3}}, "largest_force_left_ev_angstrom": 0.051, "structure_from_learned_potential": {"lattice_angstrom": [[11.248, 0.0, 0.0], [0.0, 11.248, 0.0], [0.0, 0.0, 11.248]], "sites_fractional": [["Al", 0.1974, 0.7404, 0.1727], ["O", 0.1207, 0.7248, 0.7839], ["O", 0.1951, 0.4166, 0.4336], ["Al", 0.3905, 0.7192, 0.484], ["Ho", 0.5327, 0.8086, 0.2296], ["O", 0.6041, 0.9201, 0.0381], ["O", 0.3962, 0.0608, 0.0257], ["Ho", 0.8038, 0.0532, 0.0246], ["O", 0.9592, 0.6361, 0.1291], ["O", 0.0855, 0.3276, 0.0396], ["O", 0.6348, 0.7966, 0.8392], ["O", 0.5634, 0.5512, 0.987], ["O", 0.9928, 0.4317, 0.2583], ["O", 0.2517, 0.9912, 0.4069], ["Ho", 0.1122, 0.0929, 0.4832], ["Al", 0.1592, 0.8595, 0.3972], ["Ho", 0.8643, 0.4167, 0.7235], ["O", 0.0332, 0.9042, 0.4792], ["Al", 0.8866, 0.6219, 0.4969], ["Ho", 0.6478, 0.9114, 0.4771], ["O", 0.3612, 0.5821, 0.4126], ["Al", 0.7266, 0.309, 0.0671], ["Al", 0.0873, 0.183, 0.9839], ["Ho", 0.8792, 0.084, 0.743], ["O", 0.3511, 0.7805, 0.1643], ["O", 0.0259, 0.3104, 0.6524], ["O", 0.4475, 0.6797, 0.6243], ["Ho", 0.4488, 0.2907, 0.146], ["N", 0.9269, 0.8879, 0.7351], ["O", 0.3215, 0.4317, 0.1666], ["O", 0.0781, 0.904, 0.9893], ["O", 0.7033, 0.5438, 0.7304], ["Al", 0.5409, 0.0506, 0.0979], ["Al", 0.6828, 0.5175, 0.8882], ["O", 0.1415, 0.1057, 0.1128], ["Ho", 0.5083, 0.9418, 0.8575], ["O", 0.4178, 0.3796, 0.5406], ["N", 0.127, 0.8703, 0.2361], ["O", 0.7863, 0.6411, 0.9271], ["Ho", 0.9313, 0.4481, 0.0477], ["Al", 0.9115, 0.8901, 0.5734], ["O", 0.3235, 0.2015, 0.269], ["Al", 0.0006, 0.5887, 0.2786], ["Al", 0.7052, 0.7802, 0.9841], ["Ho", 0.5458, 0.5104, 0.6186], ["Ho", 0.3632, 0.5858, 0.0625], ["O", 0.5925, 0.1098, 0.4952], ["Al", 0.6364, 0.5684, 0.1256], ["N", 0.732, 0.4463, 0.1554], ["O", 0.5224, 0.3466, 0.3207], ["Ho", 0.1652, 0.3255, 0.2203], ["Al", 0.8994, 0.1628, 0.2627], ["Al", 0.0513, 0.9727, 0.132], ["O", 0.4887, 0.009, 0.2373], ["Al", 0.1579, 0.2234, 0.709], ["O", 0.8648, 0.6538, 0.3407], ["O", 0.8048, 0.7722, 0.5417], ["O", 0.856, 0.2397, 0.1292], ["O", 0.82, 0.0238, 0.5461], ["O", 0.7113, 0.0579, 0.8388], ["O", 0.4891, 0.8173, 0.4218], ["O", 0.0353, 0.2064, 0.3434], ["O", 0.7577, 0.2409, 0.6548], ["O", 0.3779, 0.2997, 0.9578], ["N", 0.7628, 0.3709, 0.9103], ["O", 0.1857, 0.67, 0.0345], ["O", 0.261, 0.3437, 0.7394], ["O", 0.33, 0.8769, 0.8091], ["O", 0.6027, 0.5313, 0.4366], ["Ho", 0.296, 0.0094, 0.2104], ["O", 0.16, 0.6256, 0.2767], ["Ho", 0.7257, 0.4114, 0.3475], ["Ho", 0.31, 0.6917, 0.7595], ["Ho", 0.0042, 0.3746, 0.4588], ["O", 0.9336, 0.6079, 0.654], ["O", 0.5168, 0.3934, 0.7755], ["Ho", 0.7938, 0.7322, 0.7429], ["Ho", 0.8483, 0.8111, 0.2195], ["O", 0.2339, 0.7474, 0.4786], ["O", 0.4568, 0.1213, 0.7996], ["O", 0.5093, 0.5872, 0.2174], ["O", 0.0356, 0.5792, 0.4488], ["O", 0.3442, 0.5453, 0.8728], ["O", 0.6819, 0.7182, 0.1296], ["O", 0.8031, 0.2252, 0.3859], ["Al", 0.2649, 0.3906, 0.5809], ["Al", 0.3726, 0.398, 0.8356], ["O", 0.0019, 0.5172, 0.8532], ["O", 0.2002, 0.5438, 0.6312], ["Ho", 0.0065, 0.7193, 0.9609], ["N", 0.6184, 0.187, 0.058], ["Al", 0.3496, 0.1553, 0.9068], ["O", 0.699, 0.8841, 0.3096], ["Al", 0.7396, 0.1613, 0.5176], ["Al", 0.1967, 0.5844, 0.4324], ["Ho", 0.4235, 0.2103, 0.4451], ["Al", 0.0726, 0.5857, 0.7254], ["N", 0.9068, 0.0129, 0.1976], ["O", 0.9585, 0.1235, 0.9176], ["O", 0.8369, 0.4642, 0.5066], ["O", 0.8405, 0.8533, 0.0166], ["Al", 0.4759, 0.5001, 0.3468], ["O", 0.1957, 0.1501, 0.8654], ["O", 0.2394, 0.221, 0.5589], ["Ho", 0.6213, 0.2321, 0.8215], ["Ho", 0.1282, 0.932, 0.8063], ["O", 0.0838, 0.0822, 0.6779]]}, "structure_after_r2scan": {"lattice_angstrom": [[11.169, -0.04, -0.145], [-0.04, 11.124, 0.0], [-0.145, 0.0, 11.166]], "sites_fractional": [["Al", 0.1945, 0.7363, 0.1759], ["O", 0.1256, 0.7245, 0.7848], ["O", 0.1923, 0.4105, 0.4351], ["Al", 0.397, 0.7159, 0.4776], ["Ho", 0.5342, 0.809, 0.2225], ["O", 0.5897, 0.9162, 0.0299], ["O", 0.3886, 0.0812, 0.0367], ["Ho", 0.8029, 0.0551, 0.0233], ["O", 0.9559, 0.6356, 0.1289], ["O", 0.0919, 0.331, 0.0503], ["O", 0.6339, 0.7987, 0.8284], ["O", 0.5588, 0.5593, 0.981], ["O", 0.989, 0.4307, 0.2603], ["O", 0.2539, 0.9924, 0.4118], ["Ho", 0.1114, 0.0908, 0.4857], ["Al", 0.1618, 0.8579, 0.4018], ["Ho", 0.8652, 0.4194, 0.7261], ["O", 0.0377, 0.8996, 0.4858], ["Al", 0.8851, 0.6212, 0.4971], ["Ho", 0.6507, 0.9072, 0.4746], ["O", 0.3612, 0.5742, 0.4163], ["Al", 0.7242, 0.3095, 0.0638], ["Al", 0.0886, 0.1859, 0.9902], ["Ho", 0.8799, 0.0807, 0.7448], ["O", 0.3475, 0.7812, 0.1611], ["O", 0.0281, 0.3162, 0.6549], ["O", 0.4577, 0.6819, 0.6201], ["Ho", 0.4489, 0.2775, 0.1499], ["N", 0.9282, 0.8848, 0.7396], ["O", 0.3438, 0.4376, 0.1972], ["O", 0.0786, 0.8977, 0.9911], ["O", 0.7045, 0.5423, 0.7193], ["Al", 0.5376, 0.049, 0.0949], ["Al", 0.6653, 0.5096, 0.8747], ["O", 0.1417, 0.1011, 0.1149], ["Ho", 0.5144, 0.9476, 0.8453], ["O", 0.4212, 0.3675, 0.5496], ["N", 0.1247, 0.8668, 0.2403], ["O", 0.7824, 0.6384, 0.9203], ["Ho", 0.9312, 0.4453, 0.0522], ["Al", 0.9148, 0.8873, 0.5766], ["O", 0.3187, 0.2, 0.2748], ["Al", 0.9985, 0.5891, 0.2812], ["Al", 0.7035, 0.7761, 0.976], ["Ho", 0.5463, 0.511, 0.6035], ["Ho", 0.3599, 0.5858, 0.0618], ["O", 0.5955, 0.1044, 0.4966], ["Al", 0.635, 0.5709, 0.1204], ["N", 0.7252, 0.4446, 0.155], ["O", 0.5241, 0.3334, 0.3245], ["Ho", 0.1699, 0.3339, 0.2351], ["Al", 0.902, 0.1646, 0.2617], ["Al", 0.0499, 0.9696, 0.1323], ["O", 0.49, 0.011, 0.2366], ["Al", 0.1566, 0.2248, 0.7138], ["O", 0.8659, 0.658, 0.3406], ["O", 0.8034, 0.7709, 0.5408], ["O", 0.8584, 0.2433, 0.1267], ["O", 0.8253, 0.0227, 0.5461], ["O", 0.7076, 0.0567, 0.8333], ["O", 0.4909, 0.8167, 0.4132], ["O", 0.039, 0.2079, 0.3447], ["O", 0.76, 0.2408, 0.6543], ["O", 0.3775, 0.3177, 0.965], ["N", 0.7606, 0.3699, 0.9079], ["O", 0.1795, 0.6588, 0.0402], ["O", 0.2663, 0.3456, 0.7431], ["O", 0.3321, 0.8828, 0.803], ["O", 0.5932, 0.5291, 0.4222], ["Ho", 0.295, 0.0082, 0.2136], ["O", 0.1598, 0.621, 0.282], ["Ho", 0.7168, 0.4073, 0.346], ["Ho", 0.3139, 0.6991, 0.7457], ["Ho", 0.9965, 0.3727, 0.46], ["O", 0.9358, 0.6064, 0.6554], ["O", 0.5274, 0.4114, 0.7861], ["Ho", 0.791, 0.7283, 0.7402], ["Ho", 0.8473, 0.8109, 0.2151], ["O", 0.2399, 0.7459, 0.4842], ["O", 0.4553, 0.1334, 0.8043], ["O", 0.509, 0.5979, 0.2104], ["O", 0.0341, 0.5754, 0.4521], ["O", 0.3403, 0.5582, 0.8688], ["O", 0.6842, 0.7209, 0.1247], ["O", 0.8083, 0.2258, 0.3873], ["Al", 0.267, 0.3836, 0.5824], ["Al", 0.3784, 0.4111, 0.8371], ["O", 0.0045, 0.5158, 0.8557], ["O", 0.2037, 0.5437, 0.628], ["Ho", 0.005, 0.7147, 0.9584], ["N", 0.6201, 0.1831, 0.0554], ["Al", 0.3494, 0.1698, 0.91], ["O", 0.7013, 0.8841, 0.307], ["Al", 0.7434, 0.1592, 0.5166], ["Al", 0.1965, 0.5807, 0.442], ["Ho", 0.4247, 0.2019, 0.4479], ["Al", 0.0772, 0.5827, 0.7276], ["N", 0.9067, 0.0131, 0.1969], ["O", 0.9575, 0.1262, 0.9205], ["O", 0.8306, 0.4646, 0.5049], ["O", 0.8365, 0.8567, 0.0118], ["Al", 0.4602, 0.4935, 0.3243], ["O", 0.1941, 0.1575, 0.8699], ["O", 0.2386, 0.2159, 0.5654], ["Ho", 0.6261, 0.2338, 0.8136], ["Ho", 0.1288, 0.9299, 0.8095], ["O", 0.0801, 0.0825, 0.6811]]}, "run_times": ["r²SCAN and HSE06 on the channel's crystal in our DFT code (8 atoms): 8 s on 16 vCPUs (Intel Xeon).", "melt, quench and vibrations of the glass with PET-MAD, 6 runs (107 atoms): 2,493 to 2,924 s each on 4 vCPUs (AMD EPYC).", "r²SCAN relaxation of the glass in our DFT code, 6 runs (107 atoms): 210 to 555 s each on 16 vCPUs (Intel Xeon).", "levels of the glass in our DFT code, once with HSE06 and twice with dielectric-dependent PBE0, 6 runs (107 atoms): 309 to 579 s each on 16 vCPUs (Intel Xeon).", "melt and quench of the insulator on the channel with PET-MAD, 10 runs (286 atoms): 838 to 1,569 s each on 16 vCPUs (AMD EPYC, Intel Xeon).", "r²SCAN relaxation of the stack in our DFT code, 10 runs (382 atoms): 249 to 784 s each on 16 vCPUs (Intel Xeon)."]}